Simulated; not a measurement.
{"formula": "Cu2Mn(PO4)2", "space_group": "P1", "property": "band gap", "method": {"name": "HSE06, without phonons or spin–orbit coupling", "program": "dft", "known_error": "In our tests on 44 magnetic insulators of 3d metals, HSE06 missed the measured gap, mostly an edge of absorption, by 0.7 eV on average, and was usually too wide."}, "notes": ["Whether the gap is direct is judged in the zone of the magnetic cell, which is twice as large as the crystal's primitive cell and folds its bands.", "Excitations within a partly filled d shell can absorb light far below this gap.", "The remaining notes are on the crystal's structure and ground state.", "r²SCAN binds monovalent Cu in oxides too weakly against divalent Cu and the metal, by about 0.1 eV for each Cu atom in our test against measurement. So it makes Cu₂O unstable against CuO and Cu, though the real one is stable.", "r²SCAN+U can choose the wrong magnetic order, or give one to a crystal that really has none."], "values": {"band_gap_eV": 2.76, "gap_type": "indirect", "least_direct_gap_eV": 2.79, "sizes_of_the_largest_moments_within_atomic_spheres_μB": {"Mn": 4.18, "Cu": 0.79}}, "structure": {"cell": {"a": 4.819, "b": 5.415, "c": 6.353, "alpha": 73.41, "beta": 86.9, "gamma": 68.97}, "sites": [["Cu", "1a", 0, 0, 0], ["Cu", "1a", 0.2627, 0.2326, 0.3155], ["Mn", "1a", 0.558, 0.4954, 0.6259], ["P", "1a", 0.6332, 0.5569, 0.0986], ["P", "1a", 0.906, 0.8867, 0.5352], ["O", "1a", 0.0396, 1.0012, 0.314], ["O", "1a", 0.0947, 0.5886, 0.6459], ["O", "1a", 0.4245, 0.8414, 0.9714], ["O", "1a", 0.5009, 0.4475, 0.3187], ["O", "1a", 0.59, 0.8971, 0.4824], ["O", "1a", 0.6617, 0.3508, 0.9629], ["O", "1a", 0.8924, 0.076, 0.6811], ["O", "1a", 0.9383, 0.565, 0.1483]], "relaxed_in": "r²SCAN+U (U = 1.7 eV on Mn)", "starting_structure": "a guess, made by putting other elements into another crystal's structure, and relaxing or resizing it with learned potentials"}, "ground_state": {"method": "r²SCAN+U", "program": "dft", "energy_above_hull_meV_per_atom": 6, "band_gap_eV": 1.05, "magnetic_order": "antiferromagnetic"}, "run_times": {"this_property": ["HSE06 single point with band energies (26 atoms, 30 k-points, bands at 9 k-points, spin-polarised): 2.5 min on 16 vCPUs (AMD EPYC)."]}}